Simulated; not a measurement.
{"formula": "Ba2CaTeO6", "space_group": "Fm-3m", "property": "orbital make-up of the electronic states", "method": {"name": "r²SCAN, with Löwdin's projections of the states", "program": "our DFT code", "known_error": "In our tests on 61 crystals, our DFT code and VASP agreed within 0.05 eV on a centre and 1 point on a share nine times in ten, but another choice of orbitals often changes a share by 10 to 60% of itself, and typically moves a centre by 0.1 eV, or by 0.3 for an early metal's d and 0.7 for a metal's p."}, "notes": ["Our DFT code projects the states on free atoms' orbitals, made orthogonal by Löwdin's method, and our own script averages over energy, so counts and shares are approximate.", "A shell's centre is the mean energy of the middle 80% of its filled states, over all its element's atoms, and its marks are the means around their 10% and 90% points. Its count includes its share of the bonds, so a formally empty shell has one too.", "What a shell has below the lowest energy that is counted, as in the 2s bands of N, O and F, is left out, so its count can be short.", "Energies are from the valence-band top, and states are counted down to −12 eV, or −17 for Ba 5p and Te 5s. A shell may have gaps between its marks, so its centre is a mean and needn't be a level. Weight in a distant band can pull a mark far out, and the centre too.", "The shares of the highest filled and the lowest empty state are means over any states that are degenerate with them. Those within 0.3 eV can differ, since a flatter band nearby can outweigh that state.", "The rest of the states lies in shells that aren't named, such as most elements' outer s, or in no orbital, as between the atoms. At the lowest empty state it is so large that the named shells are a poor description. Most metals' empty p shells aren't projected on, so their neighbours' counts and shares take in part of that weight.", "The empty d shells of Ba and Ca are projected on for the shares, and not for the counts.", "The d shells of Ba and Ca are wide enough to take in part of the neighbours' states, so their weight in the filled states can be too high.", "These states are calculated without spin–orbit coupling, which would split Ba 5p and Te 5p.", "The remaining notes are on the crystal's structure and ground state.", "The gap in r²SCAN is typically 20 to 30% too narrow, by our tests."], "structure": {"cell": {"a": 8.41}, "sites": [["Ba", "8c", 0.25, 0.25, 0.25], ["Ca", "4a", 0, 0, 0], ["Te", "4b", 0.5, 0.5, 0.5], ["O", "24e", 0.2705, 0, 0]], "relaxed_in": "r²SCAN", "starting_structure": "a calculated one from the Open Quantum Materials Database"}, "values": {"filled_shells": {"Ba 5p": {"electrons_per_atom": 5.9, "centre_eV": -10.65, "lower_mark_eV": -10.8, "upper_mark_eV": -10.2}, "Te 5s": {"electrons_per_atom": 0.6, "centre_eV": -8.61, "lower_mark_eV": -9.3, "upper_mark_eV": -8.5}, "Te 5p": {"electrons_per_atom": 1.2, "centre_eV": -4.73, "lower_mark_eV": -5.1, "upper_mark_eV": -4.5}, "O 2p": {"electrons_per_atom": 5.2, "centre_eV": -1.79, "lower_mark_eV": -4.9, "upper_mark_eV": -0.4}}, "shares_within_0.3_eV_of_the_valence_band_top_percent": {"O 2p": 97, "Ba 5d": 2, "the rest": 1}, "shares_within_0.3_eV_of_the_conduction_band_bottom_percent": {"O 2p": 35, "Te 5s": 26, "the rest": 39}, "shares_of_the_highest_filled_state_percent": {"O 2p": 99, "the rest": 1}, "shares_of_the_lowest_empty_state_percent": {"O 2p": 32, "Te 5s": 25, "the rest": 44}}, "ground_state": {"method": "r²SCAN", "program": "our DFT code", "energy_above_hull_meV_per_atom": 0, "magnetic_order": "none"}, "repeats": [{"of": "the analysis of the shells", "report": ["Our own script projected VASP's r²SCAN states of our DFT code's structure on free atoms' orbitals, made orthogonal by Löwdin's method, so counts and shares are approximate.", "Filled states per atom, of the shells that this analysis covers, with their centre, and in brackets their mean energies around the 10% and the 90% mark: Ba 5p, 5.9 electrons at −10.64 eV (−10.84 to −10.17); Te 5s, 0.6 electrons at −8.65 eV (−9.31 to −8.54); Te 5p, 1.2 electrons at −4.75 eV (−5.08 to −4.52); O 2p, 5.2 electrons at −1.80 eV (−4.92 to −0.41).", "Energies are from the valence-band top, and states are counted down to −12 eV, or −17 for Ba 5p and Te 5s. A shell may have gaps between its marks, and a little weight in a distant band can pull either one far out.", "The highest energy at which Ba 5p holds most of the states is −10.40 eV, and the next band begins 1.30 eV above that."]}, {"of": "the analysis of the band edges", "report": ["Our own script projected VASP's r²SCAN states of our DFT code's structure on free atoms' orbitals, made orthogonal by Löwdin's method, so counts and shares are approximate.", "States within 0.3 eV of the valence-band top: 97% O 2p and 2% Ba 5d. The highest filled state itself is 99% O 2p.", "States within 0.3 eV of the conduction-band bottom: 34% O 2p, 25% Te 5s and 40% in other orbitals. The lowest empty state itself is 32% O 2p, 24% Te 5s and 44% in other orbitals.", "The analysis covers only Ba 5d, Ca 3d, Te 5s, Te 5p and O 2p, so any other shell, such as the s of Ba and Ca, counts among the other orbitals, however large its part."]}], "notes_on_the_results": {"notes": ["The highest energy at which Ba 5p holds most of the states is −10.44 eV, and the next band begins 1.40 eV above that.", "The remaining notes are on the crystal's structure and ground state.", "The crystal's relaxation began in space group C2/m with 10 atoms in the primitive cell, and ended within 0.03 Å of the higher symmetry of space group Fm-3m."]}, "run_times": {"this_property": ["Our DFT code, r²SCAN single point with density of states, 2 runs (10 atoms, 6×6×6 k-mesh, 13×13×13 k-mesh for the density of states): 32 to 46 s each on 16 vCPUs (AMD EPYC).", "Of these, the runs added for the analysis of the shells (methods run: r²SCAN) used 8.5 vCPU-minutes.", "Of these, the runs added for the analysis of the band edges (methods run: r²SCAN) used 12 vCPU-minutes.", "A calculation may also rest on runs that weren't added for it."]}}